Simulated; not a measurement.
{"formula": "SrCa2LaCo", "space_group": "P4/mmm", "property": "magnetocrystalline anisotropy and orbital moments", "method": {"name": "r²SCAN with spin–orbit coupling, in the projected form, by second variation, summed by tetrahedra", "program": "dft", "known_error": "On 20 ferromagnetic metals in our tests, given their measured structures and orders, it had the measured easy direction for 16 and the anisotropy constant within a factor of two for 10, but another order can reverse its sign. r²SCAN has no unique form for spins that can tilt. On 60 random magnets with small cells, in the DFT code but with smearing, older PAW data and coarser k-meshes, the spin–orbit part in its multicollinear form, which we trust less, differed from the projected form's by a median of 21%, and had the other sign for 6. In the projected form, second variation came within 10% of self-consistent runs for 56 of the 58 of those that had both."}, "notes": ["The anisotropy is for 0 K, and includes the dipolar energy. We haven't tested the orbital moments against measurements.", "The remaining notes are on the crystal's structure and ground state.", "r²SCAN puts the magnetic metals Cr, Fe and Co too low in energy beside many of their compounds, so one that has been made can seem unstable, most of all where that element is among its competing phases.", "r²SCAN can give a metal moments that are too large, or that the real one lacks, and can choose the wrong order."], "caution": "The crystal's structure or ground state is in some doubt; see the notes after the results.", "values": {"anisotropy_constant_MJ_per_m3": -0.069, "anisotropy_energy_meV_per_magnetic_atom": -0.079, "easy_plane_at_right_angles_to": "c", "direction_is_clear_of_the_k_point_error": true, "orbital_moments_μB": {"spins along c": {"Sr": 0.005, "La": 0.009, "Co": 0.066}, "spins along a": {"Sr": -0.001, "La": -0.024, "Co": 0.043}}}, "structure": {"cell": {"a": 5.93, "c": 5.212}, "sites": [["Sr", "1a", 0, 0, 0], ["Ca", "2e", 0, 0.5, 0.5], ["La", "1c", 0.5, 0.5, 0], ["Co", "1d", 0.5, 0.5, 0.5]], "relaxed_in": "r²SCAN", "starting_structure": "a calculated one from the Alexandria database"}, "ground_state": {"method": "r²SCAN", "program": "dft", "energy_above_hull_meV_per_atom": 119, "magnetic_order": "ferromagnetic", "kind_of_order_is_decided_in_this_method": false}, "notes_on_the_results": {"notes": ["Spin–orbit coupling is added to the collinear state by second variation. In r²SCAN the spin moments within atomic spheres are Sr 0.06, Ca −0.04, La −0.11, Co 1.05 μB.", "The spins lie in the plane at right angles to c. Along c they cost 0.079 meV per magnetic atom more, so K = −0.069 MJ/m³, to within about 0.014 from the k-points and how they are summed.", "In meV per magnetic atom, the energy along a less that along c is made of −0.072 from spin–orbit coupling in second variation with smearing, −0.006 from removing the smearing and −0.001 from the dipolar fields between the atoms (without a sample's shape). Half the change in each element's spin–orbit energy is Sr +0.018, Ca +0.002, La −0.082, Co −0.008. That splits what two elements cause together equally between them, and would add up to the first part if second order were exact.", "Orbital moments are means over a site's atoms, projected on orthogonalised (Löwdin) atomic orbitals, in second variation, and positive where parallel to the atom's spin.", "The dipolar part is summed over the spin density of the run without spin–orbit coupling. It leaves out each atom's field on itself, taking an atom to be all the points that lie nearest to it.", "In its projected form, r²SCAN sees the spin density only along the direction that is being tested, so a tilt of the spins away from that direction has no exchange field.", "The finest k-mesh has 2,000 points. The directions' energies are summed on it by tetrahedra, which have no smearing but converge more slowly with the k-mesh. The density, the spin and orbital moments and the elements' shares have a Gaussian smearing of 0.1 eV. The PAW data and the cutoff, of 561 eV, are the defaults of the DFT code.", "The remaining notes are on the crystal's structure and ground state.", "The magnetic order is undecided, since the lowest states are too close to rank with confidence."]}, "run_times": {"this_property": ["r²SCAN single point (5 atoms, 250 k-points, spin-polarised): 31 s on 4 vCPUs (Intel Xeon).", "NumPy and SciPy, dipolar sum over the spin density: 4 s on 4 vCPUs (Intel Xeon).", "r²SCAN single point with force-theorem magnetic anisotropy, continued from the converged state (5 atoms, 250 k-points, 2,000-point k-mesh for the non-self-consistent bands, spin-polarised): 2.3 min on 4 vCPUs (Intel Xeon).", "Together these used 11 vCPU-minutes."]}}